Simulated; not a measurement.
{"formula": "CuCr2O6", "space_group": "P-1", "property": "relaxed structure and formation energy", "method": {"name": "r²SCAN+U (U = 3 eV on Cu and 1 eV on Cr)", "program": "dft", "known_error": "On oxides, oxysalts and halides of mono- and divalent Cu in our tests, each left out of the fit of its elements' energies, it missed measured formation enthalpies by 0.02 eV per atom on average. Its competing phases and elements may have used any of our builds. Put on one zero, their energies agreed within 0.13 meV per atom in nine of ten, but about one magnetic run in fifty ended in another state."}, "notes": ["A learned potential took the relaxation's first steps, and DFT finished it. No distortion of lower symmetry was looked for, except any that an order of spins or orbitals brings, so the crystal may be unstable against one.", "The hull is built from a list of measured and predicted phases of these elements, in the same method. Most of those were relaxed by a learned potential and then loosely by DFT, which in a few left the potential's cell as it was.", "The energies of the metals with a U, and of O₂, F₂ and Cl₂, each have a shift that is fitted to measured formation enthalpies.", "A label such as O1 counts that element's sites, in the structure's order.", "The formation energy is relative to Cu's fitted energy, Cr's fitted energy and O₂'s fitted energy.", "Our list of phases has no other structure of this formula, so none was compared.", "Its gap is called direct or indirect in the zone of the magnetic cell, which is twice as large as the crystal's primitive cell and folds its bands.", "In our tests on ten oxides and oxychlorides of divalent Cu, the gap in r²SCAN with a U missed measured ones by 0.4 eV on average, and was from 1.0 too narrow to 0.4 too wide.", "r²SCAN+U can choose the wrong magnetic order, or give one to a crystal that really has none."], "caution": "Some of these results are doubtful; see the notes after them.", "structure": {"cell": {"a": 3.656, "b": 5.006, "c": 6.4, "alpha": 77.82, "beta": 86.59, "gamma": 74.23}, "sites": [["Cu", "1a", 0, 0, 0], ["Cr", "2i", 0.214, 0.529, 0.6777], ["O", "2i", 0.1003, 0.8343, 0.7425], ["O", "2i", 0.2557, 0.516, 0.3854], ["O", "2i", 0.3098, 0.252, 0.8844]], "relaxed_in": "r²SCAN+U (U = 3 eV on Cu and 1 eV on Cr)", "before_relaxation": {"source": "a guess, made by putting other elements into another crystal's structure, and relaxing or resizing it with learned potentials", "space_group": "P-1", "cell": {"a": 3.686, "b": 5.056, "c": 6.375, "alpha": 79.54, "beta": 85.24, "gamma": 73.4}, "sites": [["Cu", "1a", 0, 0, 0], ["Cr", "2i", 0.2089, 0.5246, 0.6785], ["O", "2i", 0.0852, 0.8321, 0.7512], ["O", "2i", 0.2642, 0.5028, 0.3873], ["O", "2i", 0.3073, 0.2467, 0.8718]]}}, "values": {"formation_energy_eV_per_atom": -1.513, "energy_above_hull_meV_per_atom": 88, "band_gap_eV": 0.69, "gap_is_direct": false, "least_direct_gap_eV": 0.9, "density_g_per_cm3": 3.97, "volume_Å3_per_atom": 12.24, "magnetic_order": "antiferromagnetic", "kind_of_order_is_decided_in_this_method": false, "net_moment_μB_per_formula_unit": 0.0, "dimensions_of_bonding": 3, "is_polar": false, "nearest_neighbours_Å": {"Cr–O": 1.61, "Cu–O": 1.92}, "neighbours": {"Cu": "6 O (2 at 1.92, 2 at 1.97 and 2 at 2.57 Å) [2 more O at 3.06 Å]", "Cr": "5 O at 1.61 to 1.92 Å", "O1": "1 Cr at 1.61 Å and 1 Cu at 1.97 Å (Cr–O–Cu 140°)", "O2": "3 Cr (1 at 1.87, 1 at 1.88 and 1 at 1.92 Å)", "O3": "1 Cr at 1.68 Å and 2 Cu at 1.92 and 2.57 Å"}, "shortest_distances_of_other_pairs_Å": {"Cr–Cr": 2.94, "Cu–Cr": 3.24, "Cu–Cu": 3.66}, "lowest_mixture_of_other_formulas": [{"formula": "CuCrO4", "space_group": "C2/c", "share_of_atoms": 0.667, "formation_energy_eV_per_atom": -1.362, "structure_is_from": "our own calculations"}, {"formula": "CrO2", "space_group": "P4_2/mnm", "share_of_atoms": 0.333, "formation_energy_eV_per_atom": -2.077, "structure_is_from": "the Materials Project"}], "energy_above_that_mixture_meV_per_atom": 88}, "notes_on_the_results": {"notes": ["Through its 6 O, Cu shares edges with 2 Cu, and corners with 6 Cr. Through its 5 O, Cr shares edges with 2 Cr, and corners with 3 Cu and 2 Cr (Cr–O–Cr 150°).", "The relaxed crystal is itself among the listed phases, one built by analogy with a form of CuV₂O₆.", "The magnetic order is undecided, since the lowest states are too close to rank with confidence.", "Occupations of the d shells' natural orbitals, out of 1 for each spin, with U = 1 eV on Cr and 3 eV on Cu: Cu, majority 0.99 × 3, 0.98, 0.97 and minority 0.99 × 3, 0.98, 0.39; Cr, majority 0.94, 0.47, 0.45, 0.43, 0.38 and minority 0.39, 0.37, 0.34, 0.32, 0.19.", "The electrons with a U may settle in several states, and this is the lowest that a search found in this cell."]}, "run_times": {"relaxation_and_ground_state": ["The learned potential PET-OMat, first guess at the structure, which DFT may not use (9 atoms): 10 s on 4 vCPUs (AMD EPYC).", "r²SCAN+U single point (9 atoms, 90 k-points, spin-polarised): 16 s on 4 vCPUs (AMD EPYC).", "r²SCAN+U search for the lowest filling of the orbitals, 2 runs (spin-polarised, light settings): 12 s (18 atoms, 16 k-points) and 35 s (9 atoms, 24 k-points) on 4 vCPUs (AMD EPYC).", "r²SCAN+U single point, 4 runs: from 10 s (9 atoms, 160 k-points, light settings) to 19 s (9 atoms, 90 k-points, spin-polarised) on 4 vCPUs (AMD EPYC), summing to 53 s.", "r²SCAN+U single point, 32 runs (spin-polarised): from 8 s (9 atoms, 160 k-points, light settings) to 24 s (18 atoms, 180 k-points) on 16 vCPUs (AMD EPYC), summing to 7.0 min.", "r²SCAN+U relaxation, 7 runs: from 14 s (9 atoms, 160 k-points, 9 steps) to 49 s (18 atoms, 96 k-points, spin-polarised, 9 steps) on 16 vCPUs (AMD EPYC), summing to 3.0 min.", "r²SCAN+U single point with band energies, 3 runs (18 atoms, 180 k-points, spin-polarised): from 22 s (bands at 30 k-points) to 44 s (bands at 324 k-points) on 16 vCPUs (AMD EPYC), summing to 91 s.", "Together these used 3.2 vCPU-hours."]}}